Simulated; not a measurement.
{"formula": "La3CoIn3Sn2", "space_group": "P-62m", "property": "magnetic ground state among collinear orders", "method": {"name": "r²SCAN", "program": "dft", "known_error": "On metals of V to Ni other than oxides and halides in our tests, it told rightly whether a magnet has a net moment or is an antiferromagnet in 82 of 96, made strong magnets' net moments 14% too large on average, and gave moments to 13 of 22 that have no magnetic order. Its competing phases and elements may have used any of our builds. Put on one zero, their energies agreed within 0.13 meV per atom in nine of ten, but about one magnetic run in fifty ended in another state."}, "notes": ["The moments are spins alone, and a site's is that within a sphere whose radius is about 0.4 of its atom's shortest bond.", "The values with spin–orbit coupling rest on a further run, with no atom moved and the spins started along c. All the others leave it out.", "r²SCAN puts the magnetic metals Cr, Fe and Co too low in energy beside many of their compounds, so one that has been made can seem unstable, most of all where that element is among its competing phases.", "Plain r²SCAN's moments in the antiferromagnetic metals that we tested were about right where the measured ones are large, but 1 to 2 μB too high where those are about 2 μB or less. Plain r²SCAN also gives moments, small or large, to many metals that have no magnetic order."], "caution": "Some of these results are doubtful; see the notes after them.", "values": {"magnetic_order": "antiferromagnetic", "kind_of_order_is_decided_in_this_method": true, "net_moment_μB_per_formula_unit": 0.0, "site_moments_μB": {"La": [0.05, -0.05], "Co": [1.53, -1.53]}, "with_spin_orbit": {"sizes_of_spin_moments_μB": {"Co": 1.54}}, "without_it_on_the_same_k_points": {"sizes_of_spin_moments_μB": {"Co": 1.54}}, "list_of_orders": [{"order": "the ground state's order (spins opposed in all of the Co–Co pairs at 4.59 Å and none at 7.78 Å)", "energy_meV_per_magnetic_atom": -49}, {"order": "spins opposed in all of the Co–Co pairs at 4.59 Å and 2/3 at 7.78 Å", "energy_meV_per_magnetic_atom": -29}, {"order": "parallel spins", "energy_meV_per_magnetic_atom": 0}, {"order": "spins opposed in none of the Co–Co pairs at 4.59 Å and 2/3 at 7.78 Å", "energy_meV_per_magnetic_atom": 19.8}]}, "structure": {"cell": {"a": 7.798, "c": 4.567}, "sites": [["La", "3f", 0.3851, 0, 0], ["Co", "1a", 0, 0, 0], ["In", "3g", 0.7711, 0, 0.5], ["Sn", "2d", "1/3", "2/3", 0.5]], "relaxed_in": "r²SCAN", "starting_structure": "a guess, made by putting other elements into a known structure and scaling its cell"}, "ground_state": {"method": "r²SCAN", "program": "dft", "energy_above_hull_meV_per_atom": 51}, "notes_on_the_results": {"notes": ["By their coarse meshes of k-points, the list's energies can be several meV off.", "Spins are opposed in all of the Co–Co pairs at 4.57 Å. The spins form alternating (001) layers, 4.6 Å apart.", "This is the lowest state found from five collinear starts. The list's distances and energies, per Co, are from rougher runs with fewer k-points, on the structure relaxed from parallel spins. With the two compared states relaxed and with the full k-points, this state lies 56 meV per Co below parallel spins. The list leaves out the state without moments, which lies at +116."]}}